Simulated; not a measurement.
{"formula": "AgPN2", "space_group": "I-42d", "property": "Pockels effect", "method": {"name": "r²SCAN perturbation theory for χ⁽²⁾, the Raman tensors, the Born charges and the vibrations at Γ, in a clamped cell at 0 K and at low optical frequency", "program": "The DFT code, with our own scripts for combining those by Veithen, Gonze and Ghosez's formula", "known_error": "In our tests on ten bulk crystals with gaps over 1.5 eV in r²SCAN, a main entry was typically 16% from the measured one and 0.6 to 1.3 times it, but three or four times off against films of AlN and GaN, and other entries were rougher."}, "notes": ["r is in Voigt's notation, with x, y and z along a, b and c. Symmetry gives the entries that aren't listed, and all change sign in the inverted crystal.", "Each largest value is over all polarisations of the light and directions of the field. The field's sense, which isn't given, is the one that makes r positive, and its parts' signs follow that.", "A field E changes the refractive index n by −n³rE/2.", "The remaining notes are on the crystal's structure and ground state.", "The gap in r²SCAN is typically 20 to 30% too narrow, by our tests."], "structure": {"cell": {"a": 4.868, "c": 7.447}, "sites": [["Ag", "4a", 0, 0, 0], ["P", "4b", 0, 0, 0.5], ["N", "8d", 0.3785, 0.25, 0.125]], "relaxed_in": "r²SCAN", "starting_structure": "a calculated one from the Alexandria database"}, "values": {"largest_r_pm_per_V": 1.65, "largest_n3r_pm_per_V": 21.4, "largest_n3r_over_the_permittivity_along_the_field_pm_per_V": 1.92, "of_the_largest_r": {"light_polarised": "at θ = 54° from z and φ = 45° from x", "field": "at θ = 55° from z and φ = 45° from x", "electrons_part_pm_per_V": 1.1, "ions_part_pm_per_V": 0.56, "clamped_permittivity_along_the_field": 11.2, "vibrations_that_give_most": [{"frequency_cm-1": 531, "part_pm_per_V": 0.25, "kinetic_energy": "52% on P and 47% on N"}, {"frequency_cm-1": 488, "part_pm_per_V": 0.15, "kinetic_energy": "71% on N and 29% on P"}, {"frequency_cm-1": 1006, "part_pm_per_V": 0.08, "kinetic_energy": "84% on N and 16% on P"}]}, "r_pm_per_V": {"r41": -1.44, "r63": -1.42}, "electrons_parts_pm_per_V": {"r41": -0.96, "r63": -0.92}, "ions_parts_pm_per_V": {"r41": -0.47, "r63": -0.5}, "refractive_indices_for_light_polarised": {"across c": 2.367, "along c": 2.31}}, "ground_state": {"method": "r²SCAN", "program": "dft", "energy_above_hull_meV_per_atom": 114, "magnetic_order": "none"}, "notes_on_the_results": {"notes": ["The electrons' response keeps r²SCAN's own gap, which is about 2.5 eV on its k-mesh, though a mesh can miss the band edges. The cell is clamped, as above its acoustic resonances, so the part that a piezoelectric strain adds is left out.", "The product n³r is largest for about the same light and field as r.", "The ratio of n³r to the clamped permittivity along the field is largest for about the same light and field as r."]}, "run_times": {"this_property": ["r²SCAN DFPT Raman tensors and χ⁽²⁾ with their ground state (8 atoms, 4×4×4 k-mesh, further k-points of its own for the field's response): 35 s on 16 vCPUs (AMD EPYC).", "r²SCAN DFPT Γ-point phonons, permittivity and Born charges with their ground state (8 atoms, 5×5×5 k-mesh, further k-points of its own for the field's response): 36 s on 4 vCPUs (AMD EPYC).", "Together these used 12 vCPU-minutes."]}}